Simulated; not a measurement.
{"formula": "Ba2Sn3Bi2", "space_group": "C2/m", "property": "relaxed structure and formation energy", "method": {"name": "r²SCAN+rVV10", "program": "dft"}, "notes": ["A learned potential took the relaxation's first steps, and DFT finished it. No distortion of lower symmetry was looked for, except any that an order of spins or orbitals brings, so the crystal may be unstable against one.", "The values with spin–orbit coupling rest on a further run, with no atom moved. All the others leave it out.", "The hull is built from a list of measured and predicted phases of these elements, in the same method. Most of those were relaxed by a learned potential and then loosely by DFT, which in a few left the potential's cell as it was.", "Without spin–orbit coupling, which lowers free atoms of Tl, Pb, Bi and Po, the cohesive energy is too high.", "The states at the Fermi level are averaged over about 0.1 eV.", "A label such as Sn1 counts that element's sites, in the structure's order.", "The formation energy is relative to bcc Ba, grey Sn and rhombohedral Bi.", "Our list of phases has no other structure of this formula, so none was compared."], "structure": {"cell": {"a": 12.193, "b": 5.445, "c": 7.473, "beta": 102.65}, "sites": [["Ba", "4i", 0.3489, 0, 0.2323], ["Sn", "2a", 0, 0, 0], ["Sn", "4i", 0.0992, 0, 0.4183], ["Bi", "4i", 0.3599, 0, 0.753]], "relaxed_in": "r²SCAN+rVV10", "before_relaxation": {"source": "a calculated one from the Alexandria database", "space_group": "C2/m", "cell": {"a": 12.493, "b": 5.341, "c": 7.694, "beta": 102.62}, "sites": [["Ba", "4i", 0.3499, 0, 0.2307], ["Sn", "2a", 0, 0, 0], ["Sn", "4i", 0.1023, 0, 0.4302], ["Bi", "4i", 0.3627, 0, 0.76]]}}, "values": {"formation_energy_eV_per_atom": -0.568, "energy_above_hull_meV_per_atom": 94, "cohesive_energy_eV_per_atom": 3.42, "band_gap_eV": 0.0, "states_at_fermi_level_per_eV_per_atom": 0.5, "unenhanced_sommerfeld_coefficient_mJ_per_K2_per_mol_of_atoms": 1.19, "density_g_per_cm3": 7.19, "volume_Å3_per_atom": 34.58, "magnetic_order": "none", "formation_energy_with_spin_orbit_eV_per_atom": -0.571, "band_gap_with_spin_orbit_eV": 0.0, "states_at_fermi_level_with_spin_orbit_per_eV_per_atom": 0.56, "dimensions_of_bonding": 3, "is_polar": false, "nearest_neighbours_Å": {"Sn–Sn": 2.94, "Sn–Bi": 3.1, "Ba–Bi": 3.53}, "neighbours": {"Ba": "5 Bi at 3.53 to 3.86 Å and 8 Sn at 3.61 to 4.23 Å", "Sn1": "2 Sn at 3.10 Å (180° apart), 4 Bi at 3.52 Å and 6 Ba (4 at 3.90 and 2 at 4.23 Å)", "Sn2": "2 Sn at 2.94 and 3.10 Å, 3 Bi (2 at 3.10 and 1 at 3.59 Å) and 5 Ba (1 at 3.61, 2 at 3.73 and 2 at 4.10 Å)", "Bi": "5 Sn (2 at 3.10, 2 at 3.52 and 1 at 3.59 Å, the nearest two 123° apart) and 5 Ba at 3.53 to 3.86 Å"}, "lowest_mixture_of_other_formulas": [{"formula": "BaBi2", "space_group": "P2_1/m", "share_of_atoms": 0.429, "formation_energy_eV_per_atom": -0.817, "structure_is_by_analogy": true}, {"formula": "BaSn2", "space_group": "P-3m1", "share_of_atoms": 0.429, "formation_energy_eV_per_atom": -0.726, "structure_is_from": "the Materials Project"}, {"formula": "Sn", "share_of_atoms": 0.143}], "energy_above_that_mixture_meV_per_atom": 94}, "notes_on_the_results": {"notes": ["No lower state came from starting with parallel or opposed spins."], "on_the_method": {"known_error": "On compounds with a large volume per atom in our tests, it missed measured formation enthalpies by 0.06 eV per atom and volumes by 1.7% on average. Its competing phases and elements may have used any of our builds. Put on one zero, their energies agreed within 0.13 meV per atom in nine of ten, but about one magnetic run in fifty ended in another state."}}, "run_times": {"relaxation_and_ground_state": ["The learned potential PET-MAD, first guess at the structure, which DFT may not use (7 atoms): 18 s on 4 vCPUs (Intel Xeon).", "r²SCAN+rVV10 single point, 3 runs (7 atoms): from 9 s (160 k-points, light settings) to 14 s (36 k-points, spin-polarised) on 4 vCPUs (Intel Xeon), summing to 33 s.", "r²SCAN+rVV10 single point, 8 runs: from 7 s (7 atoms, 162 k-points, spin-polarised, light settings) to 17 s (14 atoms, 81 k-points, spin-polarised, light settings) on 16 vCPUs (Intel Xeon), summing to 1.7 min.", "r²SCAN+rVV10 relaxation (7 atoms, 192 k-points, 9 steps): 10 s on 16 vCPUs (AMD EPYC).", "r²SCAN+rVV10 single point with band energies (7 atoms, 192 k-points, bands at 282 k-points): 14 s on 16 vCPUs (Intel Xeon).", "r²SCAN+rVV10 single point with density of states (7 atoms, 100 k-points, 800-point k-mesh for the density of states): 13 s on 16 vCPUs (Intel Xeon).", "r²SCAN+rVV10+SOC single point with density of states (7 atoms, 100 k-points, 800-point k-mesh for the density of states): 60 s on 16 vCPUs (Intel Xeon).", "Together these used 57 vCPU-minutes."]}}